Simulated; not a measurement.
{"formula": "ScCo2ZnGe2", "space_group": "P-3m1", "property": "Bader charges", "method": {"name": "r²SCAN, with Bader's analysis of the density", "program": "our DFT code", "known_error": "In our tests on over 100 crystals, our DFT code's and VASP's mean charges of an element differed by 0.01 e in the median, and by about 0.3 e at most, in perchlorates, where our DFT code's match a calculation with all the electrons."}, "notes": ["A Bader charge is not an oxidation state: in a salt it's usually smaller, and in an alloy it also counts how the atoms share the space.", "Our own script averages the atoms' charges, and gives any maximum of the density on a bond between two like atoms of a non-metal or metalloid to those atoms.", "Electrons between the atoms, as in an electride, count as an atom's unless the density has a maximum there.", "The remaining notes are on the crystal's structure and ground state.", "r²SCAN puts the magnetic metals Cr, Fe and Co too low in energy beside many of their compounds, so one that has been made can seem unstable, most of all where that element is among its competing phases."], "caution": "The crystal's structure or ground state is in some doubt; see the notes after the results.", "values": {"mean_charges_e": {"Sc": 1.58, "Co": -0.31, "Zn": 0.31, "Ge": -0.64}, "mean_basin_volumes_Å3": {"Sc": 11.4, "Co": 13.1, "Zn": 11.0, "Ge": 18.9}}, "structure": {"cell": {"a": 3.984, "c": 6.277}, "sites": [["Sc", "1a", 0, 0, 0], ["Co", "2d", "1/3", "2/3", 0.3549], ["Zn", "1b", 0, 0, 0.5], ["Ge", "2d", "1/3", "2/3", 0.7421]], "relaxed_in": "r²SCAN", "starting_structure": "a calculated one from the Alexandria database"}, "ground_state": {"method": "r²SCAN", "program": "our DFT code", "energy_above_hull_meV_per_atom": 54, "magnetic_order": "antiferromagnetic", "kind_of_order_is_decided_in_this_method": false}, "notes_on_the_results": {"notes": ["The remaining notes are on the crystal's structure and ground state.", "The magnetic order is undecided, since the lowest states are too close to rank with confidence. DFT often gives a metal weak moments that the real one lacks, so this one's may not be real."]}, "run_times": {"this_property": ["Our DFT code, r²SCAN single point with Bader charges (12 atoms, 768 k-points, spin-polarised): 62 s on 16 vCPUs (AMD EPYC)."]}}